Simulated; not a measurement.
{"formula": "FeNbMoO6", "space_group": "P4_2nm", "property": "dielectric response", "method": {"name": "r²SCAN+U (U = 2.5 eV on Fe and 2.7 eV on Mo) finite displacements for the vibrations and the Born charges, by forces and Berry phases, and HSE06 perturbation theory for the electronic permittivity, at 0 K, in its magnetic order", "program": "dft", "known_error": "In our tests of this method on magnetic insulators in which HSE06 gave a value, most of them with a U, the electronic permittivity was typically 5% from the measured one (12 crystals, whose mean errors reached 10%), and the static one typically 7% (15, many measured at room temperature, whose mean errors reached 21%), but no tested crystal had a moment on a 4d or 5d metal."}, "notes": ["Perturbation theory here doesn't take r²SCAN with spin, so the electronic permittivity is HSE06's, on the same structure.", "The indices and the reflectance, at normal incidence, hold well below the gap and above the vibrations, and the polarisability is by Clausius and Mossotti's relation. A single permittivity is a mean over directions, and the single index and the reflectance follow from the mean electronic permittivity. The principal indices are listed lowest first, and the birefringence is their spread.", "Tensors have x along a and y in the plane of a and b, and a Born tensor is that of the atom at its site's listed position, with a row for each direction of the field. An element's sites are numbered in the structure's order.", "The listed frequencies are harmonic, at Γ and transverse, with each degenerate set given once. Stability away from Γ wasn't calculated.", "The remaining notes are on the crystal's structure and ground state.", "The gap in r²SCAN+U may be too narrow, but a U on Mo or W can also open a gap in a crystal that is really a metal.", "r²SCAN+U can choose the wrong magnetic order, or give one to a crystal that really has none."], "caution": "Some of these results are doubtful; see the notes after them.", "structure": {"cell": {"a": 4.683, "c": 9.362}, "sites": [["Fe", "2a", 0, 0, 0], ["Nb", "2a", 0, 0, 0.3382], ["Mo", "2a", 0, 0, 0.6652], ["O", "4c", 0.1934, 0.1934, 0.497], ["O", "4c", 0.2077, 0.2077, 0.8201], ["O", "4c", 0.2151, 0.2151, 0.1766]], "relaxed_in": "r²SCAN+U (U = 2.5 eV on Fe and 2.7 eV on Mo)", "starting_structure": "a calculated one from the Alexandria database"}, "values": {"static_permittivity": null, "electronic_permittivity": 6.35, "ionic_permittivity": null, "refractive_index": 2.52, "principal_refractive_indices": [2.52, 2.52, 2.523], "birefringence": 0.003, "reflectance_below_the_gap": 0.187, "electronic_polarisability_Å3_per_formula_unit": 15.7, "static_permittivity_tensor": null, "electronic_permittivity_tensor": [[6.35, 0, 0], [0, 6.35, 0], [0, 0, 6.36]], "born_charges_e": [{"site": "Fe", "mean": 2.51, "tensor": [[2.78, -0.47, 0], [-0.47, 2.78, 0], [0, 0, 1.97]]}, {"site": "Nb", "mean": 7.92, "tensor": [[7.77, -0.75, 0], [-0.75, 7.77, 0], [0, 0, 8.22]]}, {"site": "Mo", "mean": 7.5, "tensor": [[7.56, -1.69, 0], [-1.69, 7.56, 0], [0, 0, 7.37]]}, {"site": "O1", "mean": -2.78, "tensor": [[-2.16, -0.88, -0.05], [-0.88, -2.16, -0.05], [0.02, 0.02, -4.03]]}, {"site": "O2", "mean": -2.99, "tensor": [[-3.32, -1.91, -0.76], [-1.91, -3.32, -0.76], [-0.85, -0.85, -2.34]]}, {"site": "O3", "mean": -3.19, "tensor": [[-3.58, -2.29, 0.93], [-2.29, -3.58, 0.93], [0.56, 0.56, -2.4]]}], "infrared_active_frequencies_cm-1": [18, 131, 157, 199, 215, 239, 241, 280, 283, 294, 307, 374, 407, 420, 430, 493, 503, 561, 588, 603, 655, 821], "permittivity_that_each_adds": null, "other_optical_frequencies_cm-1": [129, 133, 195, 215, 234, 237, 312, 398, 400, 421, 456, 579, 631, 698, 842], "highest_polar_longitudinal_frequency_cm-1": 829}, "ground_state": {"method": "r²SCAN+U", "program": "dft", "energy_above_hull_meV_per_atom": 56, "magnetic_order": "antiferromagnetic"}, "notes_on_the_results": {"notes": ["Those differ slightly, which adds to the error of any difference between the runs, and can by itself fail a check.", "The static permittivity is too unsure to count as a result. A polar vibration, at 18 cm⁻¹, is too near zero to tell whether the crystal would distort, since for such a vibration a real frequency under 20 cm⁻¹ can't be told from an imaginary one. As calculated, the static permittivity would be 566 in the plane of a and b and 40.1 along c, with a mean of 391. The polar vibrations' mean frequency, weighted by what each adds and taken over inverse squares, is only roughly 19 cm⁻¹.", "The lowest optical vibration's kinetic energy is 64% Nb and 26% Mo, and the highest one's 98% O.", "In this method a strain lowers the structure's energy, so it is mechanically unstable, and these values are for it undistorted.", "Where the gap without exact exchange is narrow or closed, as it is here, HSE06's electronic permittivity can be far off.", "For comparison, the crystal was relaxed again and calculated wholly in PBEsol, with a U of 3.5 eV on Fe and 4.38 eV on Mo. Its volume there is 0.9% smaller. Its gap on the k-mesh is then 1.08 eV. That gives a mean electronic permittivity of 7.77 and a static one of 89.9, with the lowest vibration at 47 cm⁻¹. That relaxation, and any run in PBEsol with phonons or Berry phases, count in this record's times, but not in its values."]}, "run_times": {"this_property": ["r²SCAN+U finite-difference Γ-point phonons with their ground state (36 atoms, 75 k-points, spin-polarised): 64 min on 16 vCPUs (Intel Xeon).", "r²SCAN+U single point with Berry-phase polarisation, 22 runs (36 atoms, 6×6×6 k-mesh, spin-polarised): 72 s to 12 min each on 16 vCPUs (Intel Xeon), summing to 2.0 h.", "HSE06 single point (36 atoms, 32 k-points, spin-polarised): 12 min on 16 vCPUs (Intel Xeon).", "HSE06 DFPT permittivity and Born charges with their ground state (36 atoms, 32 k-points, further k-points of its own for the field's response, spin-polarised): 16 min on 32 vCPUs (Intel Xeon).", "r²SCAN+U finite-difference Γ-point phonons with their ground state (36 atoms, 243 k-points, spin-polarised): 5.0 h on 16 vCPUs (Intel Xeon).", "PBEsol+U single point, 2 runs (36 atoms, 32 k-points, spin-polarised): 23 to 30 s each on 4 vCPUs (Intel Xeon).", "PBEsol+U single point (36 atoms, 100 k-points, spin-polarised): 26 s on 16 vCPUs (Intel Xeon).", "PBEsol+U search for the lowest filling of the orbitals (36 atoms, 9 k-points, spin-polarised, light settings): 2.0 min on 4 vCPUs (Intel Xeon).", "PBEsol+U relaxation (36 atoms, 32 k-points, spin-polarised, 7 steps): 26 s on 16 vCPUs (AMD EPYC).", "PBEsol+U single point with band energies, 4 runs (36 atoms, 100 k-points, spin-polarised): from 16 s (bands at 15 k-points) to 1.7 min (bands at 41 k-points) on 16 vCPUs, summing to 3.0 min.", "PBEsol+U DFPT Γ-point phonons, permittivity and Born charges with their ground state (36 atoms, 75 k-points, 144-point k-mesh for the field's response in a reduced basis, spin-polarised): 1.8 h on 32 vCPUs (Intel Xeon).", "Together these used 201 vCPU-hours."]}}